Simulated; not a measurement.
{"formula": "MnF2", "space_group": "P4_2/mnm", "property": "the elastic constants, and the bulk, shear and Young's moduli", "method": {"name": "small strains, starting from the crystal as relaxed in revPBE", "program": "our DFT code", "run_in": "revPBE", "as_run": ["Our DFT code strained the relaxed crystal, in revPBE."], "in_general": "The cell is strained slightly along each independent direction, its atoms are relaxed, and the elastic constants are read from the stresses, in the ground state's own method and magnetic order. The moduli are Hill's means for a dense polycrystal at 0 K. They say how a perfect crystal gives at first, and nothing of when it yields or breaks. Our DFT code, VASP or ABINIT gives the forces and stresses, and our own scripts fit the constants to them. Outside our DFT code they also relax the atoms, and they correct VASP's stress for its cutoff."}, "notes": ["Our DFT code strained the relaxed crystal, in revPBE."], "structure": {"cell": {"a": 5.009, "c": 3.352}, "sites": [["Mn", "2a", 0, 0, 0], ["F", "4f", 0.3042, 0.3042, 0]], "relaxed_in": "revPBE", "starting_structure": "a measured one from the Crystallography Open Database"}, "values": {"bulk_modulus_in_GPa": 74, "shear_modulus_in_GPa": 27, "Young's_modulus_in_GPa": 71}, "notes_on_the_results": {"notes": ["Elastic constants in GPa (atoms relaxed under strains of about 1%, x along a and y in the plane of a and b): C₁₁ = 87.0, C₁₂ = 62.8, C₁₃ = 60.6, C₃₃ = 140, C₄₄ = 24.8, C₆₆ = 56.1.", "A polycrystal, by Hill's mean: bulk modulus 74.2 GPa, shear modulus 26.5 GPa, Young's modulus 71.1 GPa, Poisson's ratio 0.34."]}, "run_times": {"this_calculation": ["Our DFT code, revPBE relaxation in a fixed cell for the elastic constants, 2 runs (6 atoms, 192 k-points, spin-polarised, 3 steps): 21 to 31 s each on 16 vCPUs (Intel Xeon).", "Our DFT code, revPBE relaxation in a fixed cell for the elastic constants, 3 runs (6 atoms, 192 k-points, spin-polarised): from 7 s (1 step) to 15 s (4 steps) on 4 vCPUs (Intel Xeon), summing to 34 s.", "Together these used 16 vCPU-minutes."]}}